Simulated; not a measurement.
{"formula": "Zr4AlSnN2", "space_group": "P-6m2", "property": "relaxed structure and formation energy", "method": {"name": "r²SCAN", "program": "dft", "known_error": "On compounds other than oxides and halides in our tests, it missed measured formation enthalpies by 0.06 eV per atom and volumes by 1.6% on average. Its competing phases and elements may have used any of our builds. Put on one zero, their energies agreed within 0.13 meV per atom in nine of ten, but about one magnetic run in fifty ended in another state."}, "notes": ["A learned potential took the relaxation's first steps, and DFT finished it. No distortion of lower symmetry was looked for, except any that an order of spins or orbitals brings, so the crystal may be unstable against one.", "The values with spin–orbit coupling rest on a further run, with no atom moved. All the others leave it out.", "The hull is built from a list of measured and predicted phases of these elements, in the same method. Most of those were relaxed by a learned potential and then loosely by DFT, which in a few left the potential's cell as it was.", "In our tests the cohesive energies of 22 transition metals missed by 0.4 eV per atom on average, and a compound carries its elements' errors in proportion.", "The states at the Fermi level are averaged over about 0.1 eV.", "A label such as Zr1 counts that element's sites, in the structure's order.", "Our list of phases has no other structure of this formula, so none was compared."], "values": {"formation_energy_eV_per_atom": -1.207, "energy_above_hull_meV_per_atom": 91, "cohesive_energy_eV_per_atom": 6.11, "band_gap_eV": 0.0, "states_at_fermi_level_per_eV_per_atom": 0.38, "unenhanced_sommerfeld_coefficient_mJ_per_K2_per_mol_of_atoms": 0.89, "density_g_per_cm3": 6.65, "volume_Å3_per_atom": 16.82, "magnetic_order": "none", "formation_energy_with_spin_orbit_eV_per_atom": -1.208, "band_gap_with_spin_orbit_eV": 0.0, "states_at_fermi_level_with_spin_orbit_per_eV_per_atom": 0.38, "dimensions_of_bonding": 3, "is_polar": false, "nearest_neighbours_Å": {"Zr–N": 2.27, "Zr–Al": 2.99, "Zr–Sn": 3.06}, "neighbours": {"Zr1": "3 N at 2.29 Å, 3 Sn at 3.06 Å and 9 Zr (3 at 3.17 and 6 at 3.27 Å)", "Zr2": "3 N at 2.27 Å, 3 Al at 2.99 Å and 9 Zr (3 at 3.17 and 6 at 3.27 Å)", "Al": "6 Zr at 2.99 Å and 6 Al at 3.27 Å [anticuboctahedron]", "Sn": "6 Zr at 3.06 Å and 6 Sn at 3.27 Å [anticuboctahedron]", "N": "6 Zr (3 at 2.27 and 3 at 2.29 Å) [NZr₆ octahedron]"}, "lowest_mixture_of_other_formulas": [{"formula": "ZrN", "space_group": "P6_3/mmc", "share_of_atoms": 0.5, "formation_energy_eV_per_atom": -1.953, "structure_is_from": "our own calculations"}, {"formula": "Zr5AlSn3", "space_group": "P6_3/mcm", "share_of_atoms": 0.375, "formation_energy_eV_per_atom": -0.656, "structure_is_from": "the Materials Project"}, {"formula": "ZrAl2", "space_group": "P6_3/mmc", "share_of_atoms": 0.125, "formation_energy_eV_per_atom": -0.607, "structure_is_from": "the Materials Project"}], "energy_above_that_mixture_meV_per_atom": 91}, "structure": {"cell": {"a": 3.269, "c": 14.537}, "sites": [["Zr", "2g", 0, 0, 0.3345], ["Zr", "2h", "1/3", "2/3", 0.1592], ["Al", "1a", 0, 0, 0], ["Sn", "1d", "1/3", "2/3", 0.5], ["N", "2i", "2/3", "1/3", 0.2455]], "relaxed_in": "r²SCAN", "before_relaxation": {"source": "a calculated one from the Open Quantum Materials Database", "space_group": "P-6m2", "cell": {"a": 3.275, "c": 14.582}, "sites": [["Zr", "2g", 0, 0, 0.3341], ["Zr", "2h", "1/3", "2/3", 0.1584], ["Al", "1a", 0, 0, 0], ["Sn", "1d", "1/3", "2/3", 0.5], ["N", "2i", "2/3", "1/3", 0.2451]]}}, "notes_on_the_results": {"notes": ["Through its 3 N, each Zr shares edges with 3 Zr, and corners with 9 Zr (Zr–N–Zr 91 to 179°). That count leaves out Al and Sn.", "The formation energy is relative to ω-Zr (lower in r²SCAN than its usual form), fcc Al, grey Sn and N₂ molecules.", "The ZrN in the mixture lies 16 meV per atom below a measured form, which is in space group Fm-3m (COD 1538058).", "No lower state came from starting with parallel spins."]}, "run_times": {"relaxation_and_ground_state": ["The learned potential PET-MAD, first guess at the structure, which DFT may not use (8 atoms): 16 s on 4 vCPUs (AMD EPYC).", "r²SCAN single point, 5 runs (8 atoms): from 9 s (363 k-points, light settings) to 17 s (900 k-points) on 4 vCPUs (AMD EPYC), summing to 67 s.", "r²SCAN relaxation (8 atoms, 363 k-points, 6 steps): 18 s on 4 vCPUs (AMD EPYC).", "r²SCAN relaxation (8 atoms, 900 k-points, 5 steps): 10 s on 16 vCPUs (AMD EPYC).", "r²SCAN single point with band energies (8 atoms, 432 k-points, bands at 150 k-points): 19 s on 4 vCPUs (AMD EPYC).", "r²SCAN single point with density of states (8 atoms, 162 k-points, 1,296-point k-mesh for the density of states): 15 s on 4 vCPUs (AMD EPYC).", "r²SCAN+SOC single point with density of states (8 atoms, 162 k-points, 1,296-point k-mesh for the density of states): 16 s on 16 vCPUs (AMD EPYC).", "Together these used 16 vCPU-minutes."]}}